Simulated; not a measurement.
{"formula": "La2NiGe", "space_group": "P2_1/m", "property": "relaxed structure and formation energy", "method": {"name": "r²SCAN", "program": "dft", "known_error": "On alloys and other crystals with few anions or none in our tests, it missed measured formation enthalpies by 0.05 eV per atom and volumes by 1.5% on average. Its competing phases and elements may have used any of our builds. Put on one zero, their energies agreed within 0.13 meV per atom in nine of ten, but about one magnetic run in fifty ended in another state."}, "notes": ["A learned potential took the relaxation's first steps, and DFT finished it. No distortion of lower symmetry was looked for, except any that an order of spins or orbitals brings, so the crystal may be unstable against one.", "The hull is built from a list of measured and predicted phases of these elements, in the same method. Most of those were relaxed by a learned potential and then loosely by DFT, which in a few left the potential's cell as it was.", "In our tests the cohesive energies of 22 transition metals missed by 0.4 eV per atom on average, and a compound carries its elements' errors in proportion.", "The states at the Fermi level are averaged over about 0.1 eV.", "A label such as La1 counts that element's sites, in the structure's order.", "The formation energy is relative to double hcp La, ferromagnetic fcc Ni and diamond Ge."], "values": {"formation_energy_eV_per_atom": -0.614, "energy_above_hull_meV_per_atom": 73, "cohesive_energy_eV_per_atom": 4.71, "band_gap_eV": 0.0, "states_at_fermi_level_per_eV_per_atom": 0.77, "unenhanced_sommerfeld_coefficient_mJ_per_K2_per_mol_of_atoms": 1.81, "density_g_per_cm3": 6.62, "volume_Å3_per_atom": 25.65, "magnetic_order": "none", "dimensions_of_bonding": 3, "is_polar": false, "nearest_neighbours_Å": {"Ni–Ge": 2.52, "La–Ni": 2.82}, "neighbours": {"La1": "3 Ni (1 at 2.92 and 2 at 3.17 Å), 4 Ge (3 at 3.15 and 1 at 3.21 Å) and 5 La (1 at 3.75, 2 at 3.82 and 2 at 4.01 Å)", "La2": "3 Ni (1 at 2.82 and 2 at 3.10 Å), 3 Ge (1 at 3.14 and 2 at 3.17 Å) and 7 La at 3.74 to 4.01 Å [1 more Ni at 3.97 Å]", "Ni": "2 Ge at 2.52 Å (119° apart) and 6 La at 2.82 to 3.17 Å", "Ge": "2 Ni at 2.52 Å (119° apart) and 7 La at 3.14 to 3.21 Å"}, "lowest_mixture_of_other_formulas": [{"formula": "La11Ni4Ge6", "space_group": "C2/m", "share_of_atoms": 0.875, "formation_energy_eV_per_atom": -0.745, "structure_is_from": "the Materials Project"}, {"formula": "La7Ni16", "space_group": "I-42m", "share_of_atoms": 0.106, "formation_energy_eV_per_atom": -0.278, "structure_is_from": "the Materials Project"}, {"formula": "LaNi", "space_group": "Cmcm", "share_of_atoms": 0.018, "formation_energy_eV_per_atom": -0.264, "structure_is_from": "the Materials Project"}], "energy_above_that_mixture_meV_per_atom": 73}, "structure": {"cell": {"a": 6.105, "b": 4.349, "c": 8.197, "beta": 109.51}, "sites": [["La", "2e", 0.2287, 0.25, 0.4105], ["La", "2e", 0.2369, 0.25, 0.9555], ["Ni", "2e", 0.5481, 0.25, 0.7673], ["Ge", "2e", 0.6722, 0.25, 0.2952]], "relaxed_in": "r²SCAN", "before_relaxation": {"source": "a calculated one from the Alexandria database", "space_group": "P2_1/m", "cell": {"a": 6.116, "b": 4.347, "c": 8.224, "beta": 110.26}, "sites": [["La", "2e", 0.2253, 0.25, 0.4091], ["La", "2e", 0.2343, 0.25, 0.9519], ["Ni", "2e", 0.5617, 0.25, 0.7695], ["Ge", "2e", 0.6688, 0.25, 0.2961]]}}, "notes_on_the_results": {"notes": ["Another structure of this formula, one built by analogy with a form of La₂NiBi, in space group Pnma, lies 72 meV per atom below the crystal. That structure has a formation energy of −0.686 eV per atom and 25.3 Å³ per atom, and is listed with 16 atoms in its primitive cell. On its own mesh of k-points, that structure's gap is zero in r²SCAN.", "The relaxed crystal is itself among the listed phases, one from Alexandria.", "No lower state came from starting with parallel or opposed spins."]}, "run_times": {"relaxation_and_ground_state": ["The learned potential PET-OMat, first guess at the structure, which DFT may not use (8 atoms): 8 s on 4 vCPUs (Intel Xeon).", "r²SCAN single point, 11 runs: from 13 s (8 atoms, 168 k-points, light settings) to 86 s (16 atoms, 84 k-points, spin-polarised, light settings) on 4 vCPUs, summing to 7.4 min.", "r²SCAN relaxation (8 atoms, 200 k-points, 8 steps): 61 s on 4 vCPUs (Intel Xeon 6975P-C).", "r²SCAN single point with band energies (8 atoms, 240 k-points, bands at 324 k-points): 79 s on 4 vCPUs (Intel Xeon Platinum 8488C).", "Together these used 39 vCPU-minutes."]}}